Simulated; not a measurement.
{"formula": "LiTaS2", "space_group": "P6_3/mmc", "property": "spin–orbit splittings at the band edges", "method": {"name": "r²SCAN with spin–orbit coupling", "program": "dft", "known_error": "In our tests on 11 semiconductors with no atom heavier than tellurium, r²SCAN's split-off energies were typically 5% under the measured ones (in Carrier and Wei, arXiv:cond-mat/0403409), while its gaps are usually too narrow, and its spin splittings have had only one test against measurement (Sakano et al., arXiv:1205.3005)."}, "notes": ["The bands, and so the gap, were made self-consistent with spin–orbit coupling, with no atom moved.", "The crystal has an inversion, which with time reversal keeps every level twofold, so no band's spins are split.", "Coordinates of k are in the reciprocal axes of the conventional cell."], "values": {"r²SCAN_gap_without_the_coupling_eV": 0.86, "r²SCAN_gap_with_the_coupling_eV": 0.84, "valence_top_at": "Γ", "conduction_bottom_at": "near k = (0.17, 0.17, 0)", "valence_spin_splitting_meV": 0, "valence_spin_splitting_coefficient_α_eV_Å": 0, "conduction_spin_splitting_meV": 0, "conduction_spin_splitting_coefficient_α_eV_Å": 0}, "structure": {"cell": {"a": 3.348, "c": 12.914}, "sites": [["Li", "2a", 0, 0, 0], ["Ta", "2b", 0, 0, 0.25], ["S", "4f", "1/3", "2/3", 0.1283]], "relaxed_in": "r²SCAN", "starting_structure": "a calculated one from the Materials Project"}, "ground_state": {"method": "r²SCAN", "program": "dft", "energy_above_hull_meV_per_atom": 0, "magnetic_order": "none"}, "notes_on_the_results": {"notes": ["Without the coupling, neither edge is a threefold level that lies clear of the other bands, so no split-off energy is given.", "The remaining notes are on the crystal's structure and ground state.", "At its size, the gap in r²SCAN is typically 20 to 40% too narrow, by our tests, and can be under half the real one."]}, "run_times": {"this_property": ["r²SCAN+SOC single point with band energies (8 atoms, 192 k-points, with a search for the band edges over many further k-points): 6 s on 16 vCPUs (AMD EPYC)."]}}